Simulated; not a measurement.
{"formula": "K2Se2S", "space_group": "Cmc2_1", "property": "electric field gradients and quadrupole couplings", "method": {"name": "r²SCAN+rVV10", "program": "dft", "known_error": "In our tests on 74 crystals, 83 quadrupole couplings of various elements lay typically 10% from the measured ones, and within 25% four times in five, though small ones can be far off."}, "notes": ["The gradients are for atoms at rest. Vzz is the tensor's principal value of largest size. A coupling is the size of eQVzz/h, for the isotope's tabulated quadrupole moment Q (Stone, IAEA, INDC(NDS)-0833, 2021). A site's number counts its element's sites in the structure's order.", "The remaining notes are on the crystal's structure and ground state.", "The gap in r²SCAN+rVV10 is typically 20 to 30% too narrow, by our tests."], "structure": {"cell": {"a": 7.526, "b": 10.462, "c": 7.421}, "sites": [["K", "4a", 0, 0.091, 0], ["K", "4a", 0, 0.3985, 0.246], ["Se", "8b", 0.2396, 0.3442, 0.8608], ["S", "4a", 0, 0.304, 0.6876]], "relaxed_in": "r²SCAN+rVV10", "starting_structure": "a calculated one, made by putting other elements into a structure from the Materials Project or the Crystallography Open Database and relaxing it with the learned potential PET-OMat"}, "values": {"sites": {"K1": {"Vzz_1e21_V_per_m2": 0.66, "asymmetry": 0.48, "Vzz_axis": "at 37° to its shortest bond (to S)", "isotope": "39K", "quadrupole_coupling_size_MHz": 0.961, "highest_NQR_line_MHz": 0.498}, "K2": {"Vzz_1e21_V_per_m2": -0.92, "asymmetry": 0.14, "Vzz_axis": "at 14° to its shortest bond (to S)", "isotope": "39K", "quadrupole_coupling_size_MHz": 1.34, "highest_NQR_line_MHz": 0.673}, "Se": {"Vzz_1e21_V_per_m2": 62.7, "asymmetry": 0.03}, "S": {"Vzz_1e21_V_per_m2": -27.5, "asymmetry": 0.44, "isotope": "33S", "quadrupole_coupling_size_MHz": 46.1, "highest_NQR_line_MHz": 23.8}}}, "ground_state": {"method": "r²SCAN+rVV10", "program": "dft", "energy_above_hull_meV_per_atom": 32, "magnetic_order": "none"}, "run_times": {"this_property": ["r²SCAN+rVV10 single point with electric field gradients (10 atoms, 128 k-points): 28 s on 4 vCPUs (Intel Xeon)."]}}